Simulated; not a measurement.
{"formula": "Mg2Ga5", "space_group": "C2/m", "property": "optical response and colour of a metal", "method": {"name": "r²SCAN", "program": "dft", "known_error": "In our tests on 21 metals, its reflectance near 633 nm missed the measured one by 4 percentage points in the median, but by 19 to 28 in copper, TiN and AuAl₂, and in an earlier test by 38 in VN."}, "notes": ["The spectrum is that of independent particles, without local fields or spin–orbit coupling. The free electrons' damping isn't calculated, but taken as 0.1 eV. The transitions between bands are smeared by 0.1 eV, and their lifetimes, which would smooth peaks and dips, are left out.", "A reflectance is a flat surface's at normal incidence, and the colour is that of its mirror reflection in daylight. They and ε are means over polarisations. The film is free-standing and has that mean ε, and the sunlight is AM1.5G. The sphere is far smaller than the wavelength, and a value for a range is a mean over photon energy.", "The lowest plasmon is taken as the first energy at which ε₁ rises through zero with an ε₂ under 2, or under 5 if that zero is sharp. The strongest peak of energy loss can lie far higher. Over 8 eV ε₁ often grazes zero, so the plasmon can be many eV wide, and another zero could have counted. Its energy hasn't been tested against measurement."], "caution": "The crystal's structure or ground state is in some doubt; see the notes after the results.", "values": {"unscreened_plasma_energy_of_free_electrons_eV": 8.51, "least_unscreened_plasma_energy_over_polarisations_eV": 8.31, "polarisation_of_plasmon_and_onset": "none, as they are those of the mean ε", "lowest_plasmon_eV": 13.53, "interband_onset_eV": null, "reflectance_percent": {"450 nm": 88, "550 nm": 86, "633 nm": 86, "650 nm": 86}, "permittivity_at_633_nm": {"ε1": -45, "ε2": 29}, "interband_ε2": {"0.5 eV": 178, "0.75 eV": 130, "1 eV": 90, "1.25 eV": 65, "1.5 eV": 50, "2 eV": 26, "3 eV": 7.7, "5 eV": 1.5}, "plasmonic_quality_−ε1/ε2_at_633_nm": 1.6, "colour_CIELAB": {"L*": 95, "a*": 0, "b*": -1, "C*": 1}, "sunlight_absorbed_by_an_opaque_piece_percent": 13, "daylight_through_a_10_nm_film_percent": 9, "width_of_hyperbolic_range_eV": 0.0, "absorption_of_a_small_sphere_in_water_um2_per_um3": {"400 to 700 nm": 3.7, "700 to 1350 nm": 1.2}, "mean_interband_ε2_from_800_to_2500_nm": 97}, "structure": {"cell": {"a": 9.497, "b": 4.051, "c": 6.614, "beta": 96.43}, "sites": [["Mg", "4i", 0.4253, 0, 0.2777], ["Ga", "2a", 0, 0, 0], ["Ga", "4i", 0.1437, 0, 0.4242], ["Ga", "4i", 0.2882, 0, 0.8504]], "relaxed_in": "r²SCAN", "starting_structure": "a calculated one from the Alexandria database"}, "ground_state": {"method": "r²SCAN", "program": "dft", "energy_above_hull_meV_per_atom": 103, "magnetic_order": "none"}, "notes_on_the_results": {"notes": ["The free electrons' plasma energy is 8.51 eV (8.7 at 42° from c, 8.5 along b and 8.3 at 36° from a). With the transitions between bands, the lowest plasmon lies at 13.53 eV, where the mean ε₁ rises through zero and ε₂, with the free electrons' part, is 0.07.", "The mean ε₂ of the transitions between bands is already over 1 at 0.3 eV, the lowest energy that is looked at, so no onset is given. A clear window, in which it stays under 1 just above the plasmon, is looked for only where the plasmon lies under 5 eV.", "At 633 nm, depending on the polarisation, the reflectance runs from 82 to 90%, a contrast of 7 points by the unrounded values.", "The absorption of a small sphere of it in water has no strong, clear peak between 0.5 and 5 eV, but rises to 39 μm² per μm³ by 5 eV. The sphere's plasmon needs ε₁ near −3.5 and a small ε₂.", "The remaining notes are on the crystal's structure and ground state.", "Started from a learned potential's guess instead, DFT relaxes the crystal into another form, with space group C2/m and 18.40 Å³ per atom, which is 22 meV per atom lower.", "The crystal lies 103 meV per atom above another structure of this formula, one from the Materials Project in space group I4/mmm."]}, "run_times": {"this_property": ["r²SCAN single point with independent-particle optics (7 atoms, 576 k-points, 83 bands, k·p interpolation between the k-points): 2.4 min on 4 vCPUs (Intel Xeon)."]}}